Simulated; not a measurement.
{"formula": "Mg4AuZn3", "space_group": "R-3m", "property": "optical response and colour of a metal", "method": {"name": "r²SCAN", "program": "dft", "known_error": "In our tests on 21 metals, its reflectance near 633 nm missed the measured one by 4 percentage points in the median, but by 19 to 28 in copper, TiN and AuAl₂, and in an earlier test by 38 in VN."}, "notes": ["The spectrum is that of independent particles, without local fields or spin–orbit coupling. The free electrons' damping isn't calculated, but taken as 0.1 eV. The transitions between bands are smeared by 0.1 eV, and their lifetimes, which would smooth peaks and dips, are left out.", "A reflectance is a flat surface's at normal incidence, and the colour is that of its mirror reflection in daylight. They and ε are means over polarisations. The film is free-standing and has that mean ε, and the sunlight is AM1.5G. The sphere is far smaller than the wavelength, and a value for a range is a mean over photon energy.", "The lowest plasmon is taken as the first energy at which ε₁ rises through zero with an ε₂ under 2, or under 5 if that zero is sharp. The strongest peak of energy loss can lie far higher. Over 8 eV ε₁ often grazes zero, so the plasmon can be many eV wide, and another zero could have counted. Its energy hasn't been tested against measurement."], "structure": {"cell": {"a": 4.612, "c": 22.564}, "sites": [["Mg", "6c", 0, 0, 0.1236], ["Mg", "6c", 0, 0, 0.3737], ["Au", "3a", 0, 0, 0], ["Zn", "3b", 0, 0, 0.5], ["Zn", "6c", 0, 0, 0.2472]], "relaxed_in": "r²SCAN", "starting_structure": "a calculated one from the Alexandria database"}, "values": {"unscreened_plasma_energy_of_free_electrons_eV": 8.18, "least_unscreened_plasma_energy_over_polarisations_eV": 7.84, "polarisation_of_plasmon_and_onset": "none, as they are those of the mean ε", "lowest_plasmon_eV": 11.64, "interband_onset_eV": null, "reflectance_percent": {"450 nm": 80, "550 nm": 89, "633 nm": 90, "650 nm": 90}, "permittivity_at_633_nm": {"ε1": -32, "ε2": 11}, "interband_ε2": {"0.5 eV": 79, "0.75 eV": 52, "1 eV": 76, "1.25 eV": 55, "1.5 eV": 26, "2 eV": 9.1, "3 eV": 6.9, "5 eV": 2.0}, "plasmonic_quality_−ε1/ε2_at_633_nm": 3.0, "colour_CIELAB": {"L*": 95, "a*": -2, "b*": 6, "C*": 6}, "sunlight_absorbed_by_an_opaque_piece_percent": 13, "daylight_through_a_10_nm_film_percent": 24, "width_of_hyperbolic_range_eV": 0.0, "absorption_of_a_small_sphere_in_water_um2_per_um3": {"400 to 700 nm": 8.8, "700 to 1350 nm": 1.2}, "mean_interband_ε2_from_800_to_2500_nm": 56}, "ground_state": {"method": "r²SCAN", "program": "dft", "energy_above_hull_meV_per_atom": 78, "magnetic_order": "none"}, "notes_on_the_results": {"notes": ["The free electrons' plasma energy is 8.18 eV (8.3 across c and 7.8 along c). With the transitions between bands, the lowest plasmon lies at 11.64 eV, where the mean ε₁ rises through zero and ε₂, with the free electrons' part, is 0.73.", "Up to 8 eV, the mean ε₂ of the transitions between bands has a local peak of 78 at 1.0 eV. It is already over 1 at 0.3 eV, the lowest energy that is looked at, so no onset is given. A clear window, in which it stays under 1 just above the plasmon, is looked for only where the plasmon lies under 5 eV.", "The absorption of a small sphere of it in water has no strong, clear peak between 0.5 and 5 eV, but rises to 222 μm² per μm³ by 5 eV. The sphere's plasmon needs ε₁ near −3.5 and a small ε₂."]}, "run_times": {"this_property": ["r²SCAN single point with independent-particle optics (8 atoms, 500 k-points, 91 bands, k·p interpolation between the k-points): 87 s on 4 vCPUs (Intel Xeon)."]}}